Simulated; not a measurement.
{"formula": "Mn3SiO4F2", "space_group": "Pnma", "property": "lattice thermal conductivity", "of": {"temperature_K": 600}, "method": {"name": "the phonons' Boltzmann equation with three-phonon, four-phonon and isotope scattering but none by spins, and wave-like tunnelling between branches, on forces from r²SCAN+U", "program": "The DFT code, phono3py 4.13 and FourPhonon 1.3, with our own scripts for the force constants", "known_error": "In our test of r²SCAN near 300 K on 7 crystals with such strongly damped phonons, it was typically a factor of 1.4 from the measured value, and mostly too low. None of those was a metal or a magnet, or held hydrogen."}, "notes": ["The crystal is taken as perfectly ordered, and any mixing of its elements on one kind of site, as in a solid solution, would usually lower the conductivity, and greatly if their masses differ widely.", "The conductivity is a mean over directions, for the perfect lattice as it is at 0 K, whether or not that survives to this temperature.", "The force constants were fitted to the forces in 36 randomly displaced supercells, with Born charges found by perturbation theory with PBEsol+U, on the crystal as relaxed in that, with a U of 3.9 eV on Mn.", "The forces are those of the antiferromagnetic state that was calculated, at 0 K. Heat that the spins carry is left out, and so is their scattering of phonons. That scattering would lower the lattice's part, above all where the spins are disordered. In our test at 300 K, MnF₂, MnO and MnTe, and NiO and Fe₂O₃ with a U, came out at 0.7 to 1.4 times their measured conductivities, but Cr₂O₃ at 3.4 times.", "The strongest bonds set the cubic forces' share, which says little of a loosely held atom.", "The carriers' medians are weighted by the heat that each mode carries, and that of the free path needn't be the product of the other two. These medians follow whichever modes still carry the heat, so more scattering can raise them.", "Branches are counted from the lowest at each wavevector.", "The phonons' mesh has 105 wavevectors, and a listed mode's share of the heat is that of all its equivalent wavevectors together. The modes nearest Γ also stand for the longer waves that the mesh misses, so their shares, and those of the lowest frequencies, depend on the mesh. The four-phonon rates are sampled at random, so the lifetime and share of a mode that is scattered mostly that way can be far off.", "Tunnelling between branches is in the conductivity, and is left out of the shares of the heat and of the medians.", "An element's sites are numbered in the order in which the structure lists them.", "The heat capacity and the diffusivity too are the vibrations' alone.", "Wavevectors q are in the reciprocal axes of the conventional cell.", "The remaining notes are on the crystal's structure and ground state.", "In our tests on oxides of divalent Mn or Ni, the gap in r²SCAN with a U was mostly too narrow, by up to 1.8 eV.", "r²SCAN+U can choose the wrong magnetic order, or give one to a crystal that really has none."], "caution": "Some of these results are doubtful; see the notes after them.", "structure": {"cell": {"a": 10.789, "b": 9.195, "c": 4.87}, "sites": [["Mn", "4c", 0.088, 0.25, 0.0062], ["Mn", "8d", 0.1375, 0.5695, 0.486], ["Si", "4c", 0.2787, 0.25, 0.4218], ["O", "4c", 0.2767, 0.25, 0.754], ["O", "4c", 0.4178, 0.25, 0.2849], ["O", "8d", 0.2091, 0.1096, 0.2794], ["F", "8d", 0.0323, 0.0831, 0.7326]], "relaxed_in": "r²SCAN+U (U = 1.7 eV on Mn)", "starting_structure": "a calculated one from the Materials Project"}, "values": {"conductivity_W_per_m_K": 1.9, "conductivity_by_axis_W_per_m_K": {"a": 1.6, "b": 1.9, "c": 2.1}, "isotopically_pure_conductivity_W_per_m_K": 1.9, "conductivity_in_100_nm_grains_W_per_m_K": 1.7, "conductivity_by_axis_within_one_100_nm_grain_W_per_m_K": {"a": 1.5, "b": 1.7, "c": 1.9}, "frequency_below_which_heat_is_carried_in_100_nm_grains_cm-1": {"50%": 66, "90%": 240}, "percent_of_heat_by_the_lowest_three_branches_in_100_nm_grains": 57, "lattice_thermal_diffusivity_mm2_per_s": 0.59, "isochoric_heat_capacity_MJ_per_m3_K": 3.16, "heat_carriers": {"median_free_path_nm": 10, "median_speed_km_per_s": 2.9, "median_lifetime_ps": 2.8, "percent_of_heat_capacity_that_carries_half_the_heat": 0.58}, "frequency_below_which_heat_is_carried_cm-1": {"50%": 65, "90%": 211}, "percent_of_heat_by_frequency_cm-1": {"0 to 50": 33, "50 to 100": 47, "100 to 150": 7, "150 to 200": 3, "200 to 250": 2, "250 to 300": 1, "300 to 350": 1, "350 to 400": 1, "400 to 450": 1, "over 450": 5}, "percent_of_heat_by_branch": {"1": 20, "2": 26, "3": 15, "4": 4, "5": 10, "6": 1, "7 to 120": 23}, "modes_that_carry_the_most_heat": [{"branch": 3, "at": "q = (0, 0, 1/7)", "equivalent_wavevectors": 2, "frequency_cm-1": 66, "speed_km_per_s": 6.4, "lifetime_ps": 4.7, "percent_of_heat": 5.3}, {"branch": 2, "at": "q = (0, 1/5, 1/7)", "equivalent_wavevectors": 4, "frequency_cm-1": 41, "speed_km_per_s": 3.2, "lifetime_ps": 10, "percent_of_heat": 4.6}, {"branch": 3, "at": "q = (0, 1/5, 0)", "equivalent_wavevectors": 2, "frequency_cm-1": 47, "speed_km_per_s": 6.2, "lifetime_ps": 6.3, "percent_of_heat": 4.4}, {"branch": 1, "at": "q = (0, 1/5, 0)", "equivalent_wavevectors": 2, "frequency_cm-1": 21, "speed_km_per_s": 3.0, "lifetime_ps": 23, "percent_of_heat": 3.6}, {"branch": 2, "at": "q = (1/3, 0, 1/7)", "equivalent_wavevectors": 4, "frequency_cm-1": 47, "speed_km_per_s": 3.1, "lifetime_ps": 8.0, "percent_of_heat": 3.6}, {"branch": 5, "at": "q = (1/3, 1/5, 0)", "equivalent_wavevectors": 4, "frequency_cm-1": 77, "speed_km_per_s": 5.4, "lifetime_ps": 2.5, "percent_of_heat": 3.5}, {"branch": 1, "at": "q = (1/3, 1/5, 1/7)", "equivalent_wavevectors": 8, "frequency_cm-1": 50, "speed_km_per_s": 3.0, "lifetime_ps": 4.4, "percent_of_heat": 3.2}, {"branch": 5, "at": "q = (1/3, 0, 0)", "equivalent_wavevectors": 2, "frequency_cm-1": 65, "speed_km_per_s": 5.4, "lifetime_ps": 3.5, "percent_of_heat": 3.1}], "heat_capacity_weighted_anharmonic_linewidth_percent_of_frequency": 6.9, "cubic_forces_at_classical_thermal_displacements_percent_of_harmonic": 23, "four_phonon_percent_of_heat_carrying_phonons_scattering": 15, "tunnelling_percent_of_conductivity": 37}, "ground_state": {"method": "r²SCAN+U", "program": "dft", "energy_above_hull_meV_per_atom": 0, "magnetic_order": "antiferromagnetic"}, "notes_on_the_results": {"notes": ["The conductivity would be 12% higher without four-phonon scattering, and unchanged in the relaxation-time approximation.", "Our own correction for the longest sound waves, which phono3py's mesh samples poorly, gives 12% of the conductivity.", "The grains' walls are taken to scatter every phonon. The conductivity in grains includes 0.69 W/(m K) of tunnelling, which was calculated again with the walls' scattering added to the modes' widths. The values by axis within one grain include tunnelling.", "Tunnelling isn't calculated again for the mean values without four-phonon scattering and with one isotope of each element, but is held at 0.69 W/(m K).", "By the fitted force constants, the lowest optical mode at Γ is 65 cm⁻¹, moving the atoms mostly along b, with 59% of its kinetic energy on Mn (51% on Mn2), 24% on O (17% on O3) and 12% on Si; and the lowest mode of the waves that double the cell, at q = (1/2, 0, 0), is 42 cm⁻¹, moving the atoms mostly along b, with 58% of its kinetic energy on Mn (41% on Mn2 and 16% on Mn1), 23% on O (13% on O3) and 10% on Si. A mode can be low because its atoms are heavy, so these shares needn't show which atom is held most loosely.", "At 600 K its phonons are strongly damped. Heat then also shifts their frequencies, which is left out, and can change the value by a third or more.", "A separate calculation of its harmonic spectrum, by frozen waves, found no imaginary mode at its own wavevectors."]}, "run_times": {"this_property": ["Drawing of randomly displaced supercells: 3 s on 4 vCPUs (AMD EPYC).", "r²SCAN+U single point, 40 runs (spin-polarised): from 25 s (120 atoms, 2 k-points) to 2.7 min (200 atoms, 4 k-points) on 16 vCPUs (AMD EPYC), summing to 40 min.", "PBEsol+U single point, 2 runs (40 atoms, spin-polarised): 14 s (24 k-points) and 33 s (84 k-points) on 16 vCPUs (AMD EPYC).", "PBEsol+U relaxation (40 atoms, 24 k-points, spin-polarised, 5 steps): 22 s on 16 vCPUs (AMD EPYC).", "PBEsol+U single point with band energies, 2 runs (40 atoms, 84 k-points, spin-polarised): 38 s (bands at 5 k-points) and 57 s (bands at 74 k-points) on 16 vCPUs (AMD EPYC).", "PBEsol+U DFPT permittivity and Born charges with their ground state (40 atoms, 36 k-points, 96-point k-mesh for the field's response in a reduced basis, spin-polarised): 13 min on 16 vCPUs (AMD EPYC).", "phono3py and FourPhonon, phonon Boltzmann transport with three-phonon scattering and randomly sampled four-phonon processes, after a fit of force constants to given forces (40 atoms, 105 three-phonon q-points): 7.8 min on 16 vCPUs (AMD EPYC).", "Together these used 17 vCPU-hours."]}}